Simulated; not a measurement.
{"formula": "YbCl2", "space_group": "Pbca", "property": "lattice thermal conductivity", "of": {"temperature_K": 300}, "method": {"name": "the phonons' Boltzmann equation with three-phonon, four-phonon and isotope scattering, and wave-like tunnelling between branches, on forces from r²SCAN", "program": "The DFT code, phono3py 4.13 and FourPhonon 1.3, with our own scripts for the force constants", "known_error": "In our test of r²SCAN near 300 K on 44 crystals that are bonded in three dimensions, it lay typically 13% above single crystals' measured values and 50% above polycrystals', and one in ten was off by a factor of 2."}, "notes": ["The conductivity is a mean over directions, for the perfect lattice as it is at 0 K, whether or not that survives to this temperature.", "The force constants were fitted to the forces in 58 randomly displaced supercells, with Born charges found by perturbation theory with r²SCAN.", "The strongest bonds set the cubic forces' share, which says little of a loosely held atom.", "The carriers' medians are weighted by the heat that each mode carries, and that of the free path needn't be the product of the other two. These medians follow whichever modes still carry the heat, so more scattering can raise them.", "Branches are counted from the lowest at each wavevector.", "The phonons' mesh has 245 wavevectors, and a listed mode's share of the heat is that of all its equivalent wavevectors together. The modes nearest Γ also stand for the longer waves that the mesh misses, so their shares, and those of the lowest frequencies, depend on the mesh.", "Tunnelling between branches is in the conductivity, and is left out of the shares of the heat and of the medians.", "An element's sites are numbered in the order in which the structure lists them.", "Wavevectors q are in the reciprocal axes of the conventional cell.", "The values leave out spin–orbit coupling.", "The remaining notes are on the crystal's structure and ground state.", "r²SCAN binds trivalent Yb too weakly, by about 0.6 eV for each Yb atom beyond its usual error, and divalent YbCl₂ by 0.4, in our tests against measurement.", "r²SCAN puts ytterbium's filled 4f states too high, so the real gap may be much wider than r²SCAN's.", "With spin–orbit coupling a gap in r²SCAN is usually too narrow, so it needn't be nearer the real one than the gap without."], "caution": "The crystal's structure or ground state is in some doubt; see the notes after the results.", "structure": {"cell": {"a": 6.647, "b": 13.002, "c": 6.896}, "sites": [["Yb", "8c", 0.23, 0.1115, 0.0465], ["Cl", "8c", 0.0028, 0.0303, 0.7357], ["Cl", "8c", 0.1479, 0.706, 0.3858]], "relaxed_in": "r²SCAN", "starting_structure": "a calculated one from the Materials Project"}, "values": {"conductivity_W_per_m_K": 1.4, "conductivity_by_axis_W_per_m_K": {"a": 1.6, "b": 1.1, "c": 1.5}, "isotopically_pure_conductivity_W_per_m_K": 1.4, "conductivity_in_100_nm_grains_W_per_m_K": 1.1, "conductivity_by_axis_within_one_100_nm_grain_W_per_m_K": {"a": 1.3, "b": 0.8, "c": 1.1}, "frequency_below_which_heat_is_carried_in_100_nm_grains_cm-1": {"50%": 37, "90%": 101}, "percent_of_heat_by_the_lowest_three_branches_in_100_nm_grains": 55, "lattice_thermal_diffusivity_mm2_per_s": 0.88, "isochoric_heat_capacity_MJ_per_m3_K": 1.6, "heat_carriers": {"median_free_path_nm": 20, "median_speed_km_per_s": 1.7, "median_lifetime_ps": 12, "percent_of_heat_capacity_that_carries_half_the_heat": 0.86}, "frequency_below_which_heat_is_carried_cm-1": {"50%": 30, "90%": 81}, "percent_of_heat_by_frequency_cm-1": {"0 to 20": 26, "20 to 40": 41, "40 to 60": 15, "60 to 80": 8, "80 to 100": 3, "100 to 120": 1, "120 to 140": 1, "140 to 160": 1, "over 160": 4}, "percent_of_heat_by_branch": {"1": 24, "2": 20, "3": 21, "4": 5, "5": 4, "6": 2, "7 to 72": 24}, "modes_that_carry_the_most_heat": [{"branch": 3, "at": "q = (0, 1/5, 0)", "equivalent_wavevectors": 2, "frequency_cm-1": 16, "speed_km_per_s": 2.9, "lifetime_ps": 81, "percent_of_heat": 4.3}, {"branch": 3, "at": "q = (0, 0, 1/7)", "equivalent_wavevectors": 2, "frequency_cm-1": 26, "speed_km_per_s": 3.6, "lifetime_ps": 28, "percent_of_heat": 3.5}, {"branch": 1, "at": "q = (1/7, 1/5, 0)", "equivalent_wavevectors": 4, "frequency_cm-1": 16, "speed_km_per_s": 1.8, "lifetime_ps": 56, "percent_of_heat": 2.7}, {"branch": 3, "at": "q = (1/7, 0, 0)", "equivalent_wavevectors": 2, "frequency_cm-1": 24, "speed_km_per_s": 3.3, "lifetime_ps": 25, "percent_of_heat": 2.7}, {"branch": 3, "at": "q = (1/7, 1/5, 0)", "equivalent_wavevectors": 4, "frequency_cm-1": 28, "speed_km_per_s": 2.9, "lifetime_ps": 19, "percent_of_heat": 2.5}, {"branch": 2, "at": "q = (1/7, 1/5, 1/7)", "equivalent_wavevectors": 8, "frequency_cm-1": 22, "speed_km_per_s": 1.8, "lifetime_ps": 25, "percent_of_heat": 2.2}, {"branch": 2, "at": "q = (1/7, 0, 1/7)", "equivalent_wavevectors": 4, "frequency_cm-1": 20, "speed_km_per_s": 1.9, "lifetime_ps": 41, "percent_of_heat": 2.2}, {"branch": 3, "at": "q = (0, 1/5, 1/7)", "equivalent_wavevectors": 4, "frequency_cm-1": 30, "speed_km_per_s": 3.2, "lifetime_ps": 14, "percent_of_heat": 2.2}], "heat_capacity_weighted_anharmonic_linewidth_percent_of_frequency": 4.0, "cubic_forces_at_classical_thermal_displacements_percent_of_harmonic": 23, "four_phonon_percent_of_heat_carrying_phonons_scattering": 7, "tunnelling_percent_of_conductivity": 15}, "ground_state": {"method": "r²SCAN", "program": "dft", "energy_above_hull_meV_per_atom": 0, "magnetic_order": "none"}, "notes_on_the_results": {"notes": ["The conductivity would be 6% higher without four-phonon scattering, and unchanged in the relaxation-time approximation.", "Our own correction for the longest sound waves, which phono3py's mesh samples poorly, gives 13% of the conductivity.", "The grains' walls are taken to scatter every phonon. The conductivity in grains includes 0.21 W/(m K) of tunnelling, which was calculated again with the walls' scattering added to the modes' widths. The values by axis within one grain include tunnelling.", "Tunnelling isn't calculated again for the mean values without four-phonon scattering and with one isotope of each element, but is held at 0.21 W/(m K).", "By the fitted force constants, the lowest optical mode at Γ is 36 cm⁻¹, moving the atoms mostly along a, with 78% of its kinetic energy on Yb and 22% on Cl (17% on Cl1); and the lowest mode of the waves that double the cell, at q = (0, 1/2, 0), is 21 cm⁻¹, moving the atoms mostly along a, with 72% of its kinetic energy on Yb and 28% on Cl (14% on Cl2 and 14% on Cl1). Under 40 cm⁻¹ the fit can be off by tens of cm⁻¹, and can hide a weak instability. A mode can be low because its atoms are heavy, so these shares needn't show which atom is held most loosely.", "A separate calculation of its harmonic spectrum, by frozen waves, found no imaginary mode at its own wavevectors.", "The remaining notes are on the crystal's structure and ground state.", "The ground state's band edges weren't searched for again with spin–orbit coupling, so its gap with that may be too wide."]}, "run_times": {"this_property": ["Drawing of randomly displaced supercells: 3 s on 4 vCPUs (AMD EPYC).", "r²SCAN single point, 62 runs: from 20 s (120 atoms, 2 k-points) to 1.9 min (120 atoms, 2×2×2 k-mesh) on 16 vCPUs, summing to 53 min.", "r²SCAN DFPT permittivity and Born charges with their ground state (24 atoms, 48 k-points, 192-point k-mesh for the field's response in a reduced basis): 3.0 min on one H100 GPU.", "phono3py and FourPhonon, phonon Boltzmann transport with three-phonon scattering and randomly sampled four-phonon processes, after a fit of force constants to given forces (24 atoms, 245 three-phonon q-points): 6.0 min on 16 vCPUs (Intel Xeon).", "Together these used 16 vCPU-hours and 3.0 min of an H100."]}}